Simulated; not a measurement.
{"property": "adsorption energy", "adsorbate": "ClF3", "adsorbate_name": "chlorine trifluoride", "adsorbate_formula": "ClF3", "surface": "bare β-Ga₂O₃(010)", "series": ["Adsorption of fluorinating gases on bare β-Ga₂O₃(010), changing the gas", "Adsorption of the compounds MF3 on bare β-Ga₂O₃(010), changing the central atom M", "Adsorption of ClF3 on bare oxides, changing the oxide", "Adsorption of ClF3 on β-Ga₂O₃(010), changing how the surface is ended"], "definition": "The energy of the slab with one adsorbate, less those of the relaxed clean slab and the free adsorbate, so that a negative one means binding. It has no zero-point, thermal or spin–orbit term.", "method": "Plane-wave PAW DFT, with a dipole correction and Gaussian smearing of 0.01 eV, extrapolated to none. r²SCAN+rVV10 relaxed the slabs at a cutoff of 570 eV with the Γ point. rev-vdW-DF2, RPBE-D3, HSE06-D3 and ωB97M-V are self-consistent single points on those structures, at 510 eV (570 for ωB97M-V). D3 is the dftd3 library's, with zero damping for RPBE and Becke–Johnson damping for HSE06. The free adsorbate is in a box, at Γ. The DFT code's cutoffs are the middle of a smooth edge, and its single points have its search for lower electronic states. The slab's runs have no spin, and that with the adsorbate was tested for a magnetic state.", "slab": "The slab was cut from the bulk crystal, with 6 planes, of which the lowest 2 are held. Its back is bare and relaxed. Its cell has 48 Ga and 72 O, and one adsorbate on one side, which is 0.73 per nm².", "search": "The learned potential PET-MAD with D3 and another learned potential proposed poses from 208 starts and 48 further moves. DFT took a few steps in 17 trials, and went on to relax 5. The search was for the whole molecule, and didn't look for its reactions, whose products may lie much lower. Starts were put in contact, so a barrier may lie between the gas and a structure here.", "known_errors": "Against 25 measured energies of small molecules on bare MgO, TiO₂ and ZnO, r²SCAN+rVV10 passed our check. It missed them by 0.12 eV on average (20% of their mean), always binding too strongly, and changes between like cases by 0.08 eV (23%). The other methods' errors in the energies were 9% in rev-vdW-DF2, 17% in RPBE-D3, 24% in HSE06-D3 and 19% in ωB97M-V. None of those adsorbates had Cl or F, so this case counts as unchecked. In 76 adsorptions of molecules on silicon and, less often, its oxide and nitride, mostly weak ones, the mean differences from our values corrected to CCSD(T) were 8% (0.05 eV) for r²SCAN+rVV10, 10% for rev-vdW-DF2, 12% for ωB97M-V, 15% for RPBE-D3 and 17% for HSE06-D3. In 70 random cases, two searches that were at least as thorough as this one differed by over 0.05 eV in five (by up to 1.2 eV, or about 50%), and in a sixth only one of them found a minimum with the molecule whole. So a lower structure is missed in a few per cent or more. In 25 cases, 1.3 to 2 times the area moved the energy by 0.02 eV on average (1%), and 0.19 at most. In 27 cases on nine crystalline faces, a slab half as thick again moved it by 0.01 eV on average (1%) and 0.08 at most, but on rutile TiO₂(110) the thickness moved it by up to 0.3 eV (12%).", "notes": ["The energies here count from a higher, metastable form."], "adsorption_energy_eV": {"r²SCAN+rVV10": -1.34, "rev-vdW-DF2": -1.1, "RPBE-D3": -0.75, "HSE06-D3": -0.88, "ωB97M-V": -0.96}, "agreement": "The 5 functionals agree on the sign. They span 0.59 eV, or 44% of r²SCAN+rVV10's value.", "lower_product_from_another_start": {"about": "So in r²SCAN+rVV10 the whole adsorbate is at best metastable. The barrier to this wasn't calculated and may be high, and other products may lie lower.", "mesh": "This state may have a partly filled band, so it and the clean slab also had single points with a Γ-centred 3×3 mesh. Those raise its energy in r²SCAN+rVV10 by 0.10 eV (1% of the first value), and give the values here.", "binding": "It is split into Cl (bonded to the surface's O) and 3 × F (bonded to the surface's Ga). Within the adsorbate 3 Cl–F bonds opened.", "energy_from_the_same_zero_eV": {"r²SCAN+rVV10": -6.55, "rev-vdW-DF2": -5.5, "RPBE-D3": -5.29, "HSE06-D3": null, "ωB97M-V": null}, "why_null": {"HSE06-D3": "It was run only on the first mesh, which is too coarse for this state.", "ωB97M-V": "This state may have a partly filled band, which a hybrid with full exchange at long range doesn't suit."}, "the_same_on_the_first_mesh_which_is_too_coarse_eV": {"r²SCAN+rVV10": -6.65, "rev-vdW-DF2": -5.63, "RPBE-D3": -5.39, "HSE06-D3": -5.84, "ωB97M-V": null}}, "log10_of_the_desorption_rate_per_s": {"about": "Only an estimate, which takes the binding energy for the barrier. Its prefactor of 1e16 per second is assumed, and could be off by two or three powers of ten. Each 0.1 eV of error in the energy is about another, and r²SCAN+rVV10 mostly binds too strongly, so the true rate is probably higher, and may lie outside the range. A reaction may come first.", "150 °C": {"r²SCAN+rVV10": 0, "range_over_the_functionals": [0, 7]}, "300 °C": {"r²SCAN+rVV10": 4, "range_over_the_functionals": [4, 9]}}, "in_r²SCAN+rVV10": {"geometry": {"about": "A bond here is a distance within 0.4 Å of the sum of two covalent radii, or 0.3 Å with H.", "binding": "1 of its F is bonded to 1 Ga of the surface.", "bonds_to_the_surface": {"adsorbate F (which had bonds to 1 Cl) to surface Ga (which had bonds to 4 O)": {"ang": [2.07], "bond_index_ICOBI": [0.28]}}, "height_of_its_lowest_F_over_the_outermost_O_ang": 1.53, "its_most_changed_bonds_free_and_adsorbed_ang": {"Cl–F": [[1.713, 1.858], [1.713, 1.771], [1.614, 1.652]]}, "largest_move_in_the_slab_but_for_H_ang": {"O": 0.18}, "shortest_distance_to_its_periodic_images_ang": 7.99}, "parts_of_the_energy_eV": {"straining_the_slab": 0.41, "straining_the_adsorbate": 0.22, "joining_the_two_in_those_shapes": -1.97}, "rVV10's_term_within_the_whole_eV": -0.31, "bader_charges_e": {"net_on_the_adsorbate's_atoms": -0.21, "at_its_closest_bonds_before_and_after": {"adsorbate F (which had bonds to 1 Cl)": [-0.47, -0.54], "surface Ga (which had bonds to 4 O)": [1.92, 1.98]}}, "dipole_of_the_free_adsorbate_debye": 0.57, "shift_of_the_vacuum_level_on_adsorption_eV": 0.03, "vibrations": {"about": "Harmonic and unscaled. The slab is fixed but for atoms bonded to the adsorbate (unless 6.5 or more times as heavy as their partner), so some modes are partly the slab's. The zero-point change is with all of it fixed. The adsorbed list has only modes with over 12% of their kinetic energy on the adsorbate. Modes against the surface are rough, and those under 100 cm⁻¹ aren't listed.", "free_per_cm": [741, 699, 522, 418, 326, 309], "adsorbed_per_cm": [641, 552, 433, 386, 336, 316, 234, 197, 177, 137, 126], "change_of_zero_point_energy_on_adsorption_eV": 0.03}, "structure": {"about": "In Å, from the slab's nearest atom, with z along the outward normal.", "cell_ang": [[11.595, 0.0, 0.0], [-2.913, 11.854, 0.0], [0.0, 0.0, 29.0]], "adsorbate": ["Cl 2.66 0.51 1.82", "F 4.42 0.57 1.80", "F 2.76 -0.70 2.94", "F 0.81 0.29 1.88"], "nearest_atoms_of_the_slab": ["Ga 0.00 0.00 0.00", "O 2.70 2.18 0.36", "Ga 5.75 0.02 -0.05", "O 0.06 1.95 0.13", "O 5.91 1.90 0.18", "O -0.01 -1.77 0.26", "Ga 4.34 2.68 -0.09", "O 2.88 -1.88 0.27", "O 5.80 -1.72 0.29", "O 4.41 0.24 -1.38", "O 1.38 0.27 -1.33", "Ga 2.90 -0.83 -1.21", "Ga 1.50 2.27 -1.19"]}}, "orbital_levels_from_the_vacuum_eV": {"about": "A thin slab's edges differ from a thick crystal's, and may be those of either face. An empty level within 1.2 eV of the vacuum is left out.", "r²SCAN+rVV10": {"clean_slab_over_the_whole_zone": {"highest_filled": -6.41, "lowest_empty": -4.49}, "free_adsorbate": {"highest_filled": -8.42, "lowest_empty": -4.98}, "with_the_adsorbate_on_the_mesh": {"highest_filled": -6.33, "lowest_empty": -4.56, "shares_of_those_on_the_adsorbate": [0.0, 0.9]}}, "HSE06": {"clean_slab_over_the_whole_zone": {"highest_filled": -7.19, "lowest_empty": -4.08}, "free_adsorbate": {"highest_filled": -9.54, "lowest_empty": -4.42}, "with_the_adsorbate_on_the_mesh": {"highest_filled": -7.1, "lowest_empty": -4.1, "shares_of_those_on_the_adsorbate": [0.0, 0.68]}}}, "runs_below": "They are those on the slab with its adsorbate, and any that ran out of memory. The references' had like inputs, and are left out with their warnings. The first steps were stopped after six on purpose, which the DFT code can call a failure.", "run_times": ["relaxations with a learned potential, and not DFT (124 atoms): 31 s on one shared H100.", "search for poses with the learned potential PET-MAD-S 1.6.0 and D3 (124 atoms): 1,126 s on 16 vCPUs (AMD EPYC).", "r²SCAN+rVV10 first steps from several poses in the DFT code, 5 runs (124 atoms): 163 to 826 s each on 8 vCPUs (AMD EPYC, Intel Xeon).", "r²SCAN+rVV10 relaxation, 6 runs (124 atoms): 106 to 462 s each on 8 vCPUs (AMD EPYC).", "r²SCAN+rVV10 forces at displaced structures, for vibrations, in the DFT code (124 atoms): 2,275 s on 8 vCPUs (Intel Xeon).", "r²SCAN+rVV10 single point, 3 runs (124 atoms): 197 to 1,182 s each on 8 vCPUs (AMD EPYC, Intel Xeon).", "rev-vdW-DF2 and RPBE single points, 2 runs (124 atoms): 71 to 821 s each on 8 vCPUs (AMD EPYC, Intel Xeon).", "HSE06 single point (124 atoms): 337 s on 8 vCPUs (AMD EPYC).", "ωB97M-V single point (124 atoms): 1,058 s on 8 vCPUs (AMD EPYC).", "HSE06 single point (124 atoms): 1,719 s on 16 vCPUs (Intel Xeon).", "ωB97M-V single point (124 atoms): 8,223 s on 16 vCPUs (Intel Xeon).", "r²SCAN+rVV10 single point (124 atoms): 324 s on 32 vCPUs (AMD EPYC).", "rev-vdW-DF2 single point (124 atoms): 640 s on 32 vCPUs (AMD EPYC).", "RPBE single point (124 atoms): 711 s on 32 vCPUs (Intel Xeon)."]}